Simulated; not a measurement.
{"material": "amorphous La₀.₆Al₀.₄O₁.₅ on GaAs", "family": "amorphous insulators on silicon, germanium and other cubic channels", "design": {"channel": "GaAs", "host": "La", "guest": "Al", "share": 0.4, "nitrogen": 0}, "what": "one periodic stack of amorphous La₀.₆Al₀.₄O₁.₅ and GaAs(001), with two interfaces", "formula": "Al20Ga48La30As40O87", "method": "A stack is periodic, with two abrupt interfaces on GaAs(001), and has no native oxide, interlayer, hydrogen or fixed charge. Both of the channel's faces end in Ga. The insulator has just enough extra anions to take the electrons of the faces' cut bonds. The insulator was melted and quenched between the faces by the learned potential PET-MAD, with every mass set to 25 u, under restraints that keep the channel whole, its back bonds free of anions, the anions apart and the film unpolarised. Then r²SCAN relaxed it for up to about eight steps at one k-point, with the channel's inner planes held, and lined up the two sides by the potentials at their atoms. The insulator's edges are medians over 6 cells of the glass alone, which PET-MAD quenched and r²SCAN relaxed. They are from PBE0 with 1/ε∞ of exact exchange, in one snapshot of PET-MAD's zero-point and 300 K vibrations. The channel's edges are HSE06's at r²SCAN's lattice, with the valence edge raised as spin–orbit coupling raises r²SCAN's. The code is our DFT code, but for the channel's lattice and spin–orbit shift and the glass's ε∞, which are VASP's.", "check_against_measurements": {"summary": "This method failed its check, against internal photoemission from one group on 12 channels and photoemission from seven groups on silicon. Between channels, a change in the insulator's conduction edge over the channel's valence edge was 0.68 eV off (root mean square), where 0.5 was allowed and predicting no change gives 0.70. A change of insulator was 0.69 eV off for electrons, against 0.64, and 0.87 for holes, against 0.92. Without silica, both were about twice as far off as predicting no change. Against internal photoemission, the conduction edges of insulators other than silica lay 0.5 eV too low on silicon, on average, and 0.5 eV too high on germanium. Barriers for holes were 0.7 eV too high on average, and Al₂O₃'s and HfO₂'s on silicon 0.9 to 2.3 eV too high. Nine of the alloy channels weren't compared, SiGe among them. The channel's gap, which the barrier for electrons subtracts, is unchecked, as are the density, the permittivity and the bonds.", "properties": {}}, "caveats": ["The potential feels no long-range field, and it sets where the ions near the interface end up, and so the interface's dipole. Melting eight pairs again in r²SCAN moved their mean barriers by up to 0.7 eV, and the standard errors leave that out.", "A stack has a gap if r²SCAN gives it over 0.3 eV at its one k-point. The others are averaged in, and the mean is unsound if they are the majority.", "By our own rule, a cell is partly crystallised if its cations' strongest Bragg peak is over half a perfect crystal's. Glassy ones have 0.15 to 0.4 of it, and some lie between.", "The hybrid's gaps of these glasses can miss those of real films by about 2 eV either way. Silica's is 9.9 eV against a measured 8.9 (Afanas'ev and Stesmans, 2000)."], "against_photoemission": "This very pair wasn't compared. In the check's AlLaO₃ on GaAs, the insulator's conduction edge over the channel's valence edge is 0.48 eV above one group's measured value, and the barrier for holes is 0.13 eV below what follows from that group's gap of the insulator. This design may miss by another amount.", "this_stack": {"electron_barrier_ev": 1.775, "hole_barrier_ev": 2.96, "r2scan_gap_at_one_k_point_ev": 1.81}, "mean_of_all_stacks": {"electron_barrier_ev": 2.016, "hole_barrier_ev": 2.72, "percent_with_a_gap": 100.0}, "partly_crystallised": false, "strongest_bragg_peak_of_the_cations": 0.171, "mean_atom_of_the_channel_faces": {"bonds_to_insulator_anions": 2.062, "bonds_to_insulator_cations": 0.0, "bonds_along_the_face": 0.0, "share_with_under_four_bonds": 0.0}, "largest_force_left_ev_angstrom": 0.193, "quench_ps": 13.8, "structure_from_learned_potential": {"lattice_angstrom": [[11.336, 0.0, 0.0], [0.0, 11.336, 0.0], [0.0, 0.0, 32.595]], "sites_fractional": [["Ga", 0.02, 0.0368, 0.4455], ["Ga", 0.2319, 0.2551, 0.4338], ["Ga", 0.9723, 0.5176, 0.4454], ["Ga", 0.2956, 0.7882, 0.4356], ["Ga", 0.5092, 0.9915, 0.4272], ["Ga", 0.7144, 0.2013, 0.4343], ["Ga", 0.5558, 0.5187, 0.4333], ["Ga", 0.7381, 0.7607, 0.4348], ["As", 0.108, 0.3872, 0.3947], ["As", 0.3734, 0.1311, 0.3928], ["As", 0.1311, 0.8869, 0.3989], ["As", 0.3822, 0.62, 0.3966], ["As", 0.6354, 0.3657, 0.3901], ["As", 0.8757, 0.1158, 0.3942], ["As", 0.6281, 0.873, 0.3849], ["As", 0.8782, 0.6408, 0.3938], ["Ga", 0.9996, 0.2519, 0.3497], ["Ga", 0.2498, 0.0028, 0.3491], ["Ga", 0.008, 0.757, 0.3501], ["Ga", 0.2459, 0.5003, 0.3507], ["Ga", 0.4989, 0.252, 0.3474], ["Ga", 0.7554, 0.0022, 0.3462], ["Ga", 0.4952, 0.7426, 0.3473], ["Ga", 0.7585, 0.5047, 0.3485], ["As", 0.125, 0.125, 0.3043], ["As", 0.375, 0.375, 0.3043], ["As", 0.125, 0.625, 0.3043], ["As", 0.375, 0.875, 0.3043], ["As", 0.625, 0.125, 0.3043], ["As", 0.875, 0.375, 0.3043], ["As", 0.625, 0.625, 0.3043], ["As", 0.875, 0.875, 0.3043], ["Ga", 0.0, 0.0, 0.2609], ["Ga", 0.25, 0.25, 0.2609], ["Ga", 0.0, 0.5, 0.2609], ["Ga", 0.25, 0.75, 0.2609], ["Ga", 0.5, 0.0, 0.2609], ["Ga", 0.75, 0.25, 0.2609], ["Ga", 0.5, 0.5, 0.2609], ["Ga", 0.75, 0.75, 0.2609], ["As", 0.125, 0.375, 0.2174], ["As", 0.375, 0.125, 0.2174], ["As", 0.125, 0.875, 0.2174], ["As", 0.375, 0.625, 0.2174], ["As", 0.625, 0.375, 0.2174], ["As", 0.875, 0.125, 0.2174], ["As", 0.625, 0.875, 0.2174], ["As", 0.875, 0.625, 0.2174], ["Ga", 0.0, 0.25, 0.1739], ["Ga", 0.25, 0.0, 0.1739], ["Ga", 0.0, 0.75, 0.1739], ["Ga", 0.25, 0.5, 0.1739], ["Ga", 0.5, 0.25, 0.1739], ["Ga", 0.75, 0.0, 0.1739], ["Ga", 0.5, 0.75, 0.1739], ["Ga", 0.75, 0.5, 0.1739], ["As", 0.125, 0.125, 0.1304], ["As", 0.375, 0.375, 0.1304], ["As", 0.125, 0.625, 0.1304], ["As", 0.375, 0.875, 0.1304], ["As", 0.625, 0.125, 0.1304], ["As", 0.875, 0.375, 0.1304], ["As", 0.625, 0.625, 0.1304], ["As", 0.875, 0.875, 0.1304], ["Ga", 0.0051, 0.9974, 0.0863], ["Ga", 0.2504, 0.2507, 0.085], ["Ga", 0.0051, 0.4983, 0.0877], ["Ga", 0.2535, 0.7469, 0.0875], ["Ga", 0.501, 0.0021, 0.0856], ["Ga", 0.7511, 0.2475, 0.0884], ["Ga", 0.4955, 0.51, 0.0861], ["Ga", 0.7473, 0.7483, 0.0886], ["As", 0.1295, 0.3821, 0.0402], ["As", 0.3827, 0.1317, 0.0388], ["As", 0.1283, 0.8673, 0.0415], ["As", 0.3565, 0.6167, 0.0425], ["As", 0.636, 0.3825, 0.0469], ["As", 0.8774, 0.1263, 0.0443], ["As", 0.6247, 0.8667, 0.0427], ["As", 0.8694, 0.6158, 0.0472], ["Ga", 0.9837, 0.2735, 0.0017], ["Ga", 0.2709, 0.9807, 1.0], ["Ga", 0.9806, 0.7406, 0.0044], ["Ga", 0.2597, 0.4335, 0.981], ["Ga", 0.5033, 0.2897, 0.0007], ["Ga", 0.7773, 0.9736, 0.0056], ["Ga", 0.4663, 0.7591, 0.0038], ["Ga", 0.7714, 0.4812, 0.9992], ["O", 0.3684, 0.3749, 0.7344], ["O", 0.8446, 0.4937, 0.479], ["Al", 0.1637, 0.1753, 0.9379], ["O", 0.588, 0.4446, 0.485], ["La", 0.1203, 0.9256, 0.5456], ["Al", 0.0147, 0.533, 0.6986], ["O", 0.302, 0.3016, 0.4839], ["O", 0.8532, 0.8309, 0.8935], ["O", 0.475, 0.8155, 0.6252], ["O", 0.7352, 0.4256, 0.5488], ["Al", 0.4138, 0.8216, 0.5139], ["La", 0.5707, 0.316, 0.7199], ["Al", 0.169, 0.6397, 0.5086], ["O", 0.6943, 0.7436, 0.6534], ["O", 0.7196, 0.5555, 0.9517], ["La", 0.8159, 0.2025, 0.925], ["O", 0.0979, 0.6647, 0.6992], ["La", 0.2535, 0.489, 0.8408], ["La", 0.1224, 0.2612, 0.5266], ["Al", 0.99, 0.9747, 0.6421], ["O", 0.3821, 0.8523, 0.8385], ["La", 0.8614, 0.1103, 0.7327], ["O", 0.4144, 0.6123, 0.8735], ["Al", 0.7936, 0.4147, 0.6674], ["Al", 0.5254, 0.481, 0.6426], ["La", 0.2929, 0.5582, 0.7248], ["O", 0.0148, 0.1832, 0.9549], ["La", 0.506, 0.6915, 0.8151], ["O", 0.2401, 0.2614, 0.8142], ["O", 0.4489, 0.606, 0.6669], ["O", 0.6571, 0.4863, 0.6737], ["O", 0.8457, 0.8834, 0.7277], ["La", 0.7056, 0.7676, 0.9336], ["Al", 0.0792, 0.7681, 0.6605], ["O", 0.5227, 0.9364, 0.5356], ["O", 0.4111, 0.8961, 0.4624], ["O", 0.8047, 0.334, 0.7142], ["O", 0.7158, 0.0197, 0.9556], ["Al", 0.7382, 0.3933, 0.4959], ["O", 0.1375, 0.5251, 0.7827], ["O", 0.9034, 0.085, 0.6645], ["O", 0.8791, 0.8586, 0.9819], ["O", 0.7689, 0.2469, 0.4844], ["La", 0.0618, 0.1157, 0.8231], ["O", 0.907, 0.575, 0.8249], ["O", 0.1145, 0.9191, 0.6733], ["La", 0.6976, 0.1005, 0.6281], ["La", 0.3548, 0.2095, 0.6198], ["Al", 0.4765, 0.9712, 0.8452], ["O", 0.1407, 0.6964, 0.6187], ["O", 0.8726, 0.371, 0.9736], ["O", 0.7923, 0.3077, 0.6291], ["O", 0.3719, 0.5853, 0.7878], ["La", 0.4169, 0.1265, 0.5076], ["Al", 0.4643, 0.9241, 0.5866], ["O", 0.1817, 0.1693, 0.8846], ["La", 0.8813, 0.52, 0.8994], ["O", 0.2584, 0.5658, 0.9472], ["La", 0.7544, 0.7004, 0.7214], ["O", 0.3947, 0.8912, 0.977], ["O", 0.4219, 0.1081, 0.8644], ["O", 0.2683, 0.7503, 0.4907], ["Al", 0.8092, 0.3137, 0.5745], ["O", 0.4832, 0.3349, 0.6544], ["O", 0.2042, 0.0286, 0.9515], ["O", 0.6447, 0.1195, 0.7057], ["O", 0.3341, 0.0128, 0.72], ["O", 0.4919, 0.0545, 0.613], ["La", 0.3381, 0.669, 0.5961], ["O", 0.667, 0.1287, 0.8821], ["O", 0.424, 0.4261, 0.9862], ["O", 0.2413, 0.551, 0.546], ["O", 0.117, 0.4179, 0.6977], ["O", 0.7577, 0.8191, 0.4873], ["O", 0.7629, 0.1669, 0.5659], ["O", 0.6288, 0.6507, 0.4519], ["O", 0.6849, 0.5836, 0.7844], ["O", 0.6074, 0.0884, 0.4596], ["Al", 0.9081, 0.8615, 0.7763], ["O", 0.0635, 0.7218, 0.5363], ["O", 0.0251, 0.7696, 0.785], ["La", 0.7626, 0.0112, 0.5181], ["O", 0.9295, 0.0682, 0.8817], ["O", 0.9165, 0.5085, 0.6574], ["O", 0.4428, 0.2592, 0.5557], ["O", 0.7811, 0.357, 0.874], ["O", 0.5527, 0.7785, 0.7177], ["O", 0.2392, 0.0963, 0.5375], ["O", 0.7545, 0.9292, 0.5927], ["Al", 0.1882, 0.0306, 0.7037], ["La", 0.5905, 0.281, 0.8489], ["La", 0.7608, 0.9665, 0.8497], ["O", 0.9629, 0.3451, 0.5706], ["La", 0.3573, 0.7887, 0.9076], ["O", 0.97, 0.0042, 0.4986], ["O", 0.5736, 0.9863, 0.8044], ["O", 0.5566, 0.907, 0.89], ["La", 0.9921, 0.5806, 0.579], ["O", 0.0868, 0.5302, 0.887], ["O", 0.5766, 0.2606, 0.9498], ["Al", 0.311, 0.2202, 0.8605], ["O", 0.4877, 0.5141, 0.5924], ["O", 0.1576, 0.774, 0.9097], ["O", 0.9236, 0.5624, 0.7425], ["O", 0.6984, 0.6432, 0.8701], ["La", 0.5184, 0.9777, 0.734], ["O", 0.0983, 0.5371, 0.4784], ["O", 0.001, 0.6543, 0.9563], ["La", 0.1877, 0.2761, 0.7435], ["La", 0.4201, 0.4434, 0.5292], ["Al", 0.0142, 0.6183, 0.7848], ["La", 0.5036, 0.5011, 0.9272], ["La", 0.0373, 0.262, 0.6358], ["O", 0.1887, 0.2987, 0.5941], ["O", 0.0985, 0.0776, 0.7456], ["O", 0.0459, 0.04, 0.5984], ["La", 0.6809, 0.6498, 0.5237], ["O", 0.937, 0.8231, 0.6403], ["O", 0.6566, 0.2886, 0.7855], ["O", 0.7826, 0.7939, 0.8014], ["O", 0.3962, 0.3496, 0.8721], ["O", 0.4784, 0.6876, 0.5304], ["Al", 0.7945, 0.7942, 0.6151], ["O", 0.12, 0.1591, 0.4594], ["O", 0.8191, 0.6816, 0.5795], ["La", 0.8339, 0.3984, 0.7834], ["O", 0.9709, 0.2518, 0.7835], ["O", 0.2461, 0.2897, 0.9565], ["O", 0.5106, 0.6975, 0.9519], ["O", 0.3297, 0.8629, 0.5622], ["Al", 0.772, 0.6535, 0.8227], ["La", 0.5247, 0.0681, 0.9361], ["Al", 0.1286, 0.6274, 0.9264], ["O", 0.9006, 0.0046, 0.7972], ["La", 0.0121, 0.9165, 0.9246], ["Al", 0.5405, 0.7378, 0.6648], ["O", 0.1898, 0.1651, 0.6741]]}, "structure_after_r2scan": {"lattice_angstrom": [[11.336, 0.0, 0.0], [0.0, 11.336, 0.0], [0.0, 0.0, 32.595]], "sites_fractional": [["Ga", 0.0114, 0.0393, 0.4434], ["Ga", 0.2297, 0.2464, 0.4341], ["Ga", 0.9629, 0.5103, 0.4441], ["Ga", 0.2862, 0.7813, 0.4328], ["Ga", 0.5025, 0.9869, 0.4279], ["Ga", 0.706, 0.1969, 0.4339], ["Ga", 0.5489, 0.5172, 0.4294], ["Ga", 0.7352, 0.7571, 0.4315], ["As", 0.1064, 0.3824, 0.3948], ["As", 0.3704, 0.1275, 0.3924], ["As", 0.1262, 0.887, 0.3976], ["As", 0.3769, 0.6178, 0.3941], ["As", 0.6323, 0.3625, 0.3884], ["As", 0.8699, 0.1178, 0.3928], ["As", 0.6241, 0.8746, 0.3839], ["As", 0.8777, 0.6386, 0.3923], ["Ga", 0.9976, 0.2504, 0.3495], ["Ga", 0.2483, 0.0007, 0.3487], ["Ga", 0.0077, 0.7569, 0.3495], ["Ga", 0.2427, 0.4969, 0.3502], ["Ga", 0.4961, 0.2489, 0.3471], ["Ga", 0.7533, 0.0011, 0.3457], ["Ga", 0.4939, 0.7418, 0.3469], ["Ga", 0.757, 0.5024, 0.3484], ["As", 0.125, 0.125, 0.3043], ["As", 0.375, 0.375, 0.3043], ["As", 0.125, 0.625, 0.3043], ["As", 0.375, 0.875, 0.3043], ["As", 0.625, 0.125, 0.3043], ["As", 0.875, 0.375, 0.3043], ["As", 0.625, 0.625, 0.3043], ["As", 0.875, 0.875, 0.3043], ["Ga", 0.0, 0.0, 0.2609], ["Ga", 0.25, 0.25, 0.2609], ["Ga", 0.0, 0.5, 0.2609], ["Ga", 0.25, 0.75, 0.2609], ["Ga", 0.5, 0.0, 0.2609], ["Ga", 0.75, 0.25, 0.2609], ["Ga", 0.5, 0.5, 0.2609], ["Ga", 0.75, 0.75, 0.2609], ["As", 0.125, 0.375, 0.2174], ["As", 0.375, 0.125, 0.2174], ["As", 0.125, 0.875, 0.2174], ["As", 0.375, 0.625, 0.2174], ["As", 0.625, 0.375, 0.2174], ["As", 0.875, 0.125, 0.2174], ["As", 0.625, 0.875, 0.2174], ["As", 0.875, 0.625, 0.2174], ["Ga", 0.0, 0.25, 0.1739], ["Ga", 0.25, 0.0, 0.1739], ["Ga", 0.0, 0.75, 0.1739], ["Ga", 0.25, 0.5, 0.1739], ["Ga", 0.5, 0.25, 0.1739], ["Ga", 0.75, 0.0, 0.1739], ["Ga", 0.5, 0.75, 0.1739], ["Ga", 0.75, 0.5, 0.1739], ["As", 0.125, 0.125, 0.1304], ["As", 0.375, 0.375, 0.1304], ["As", 0.125, 0.625, 0.1304], ["As", 0.375, 0.875, 0.1304], ["As", 0.625, 0.125, 0.1304], ["As", 0.875, 0.375, 0.1304], ["As", 0.625, 0.625, 0.1304], ["As", 0.875, 0.875, 0.1304], ["Ga", 0.0033, 0.9986, 0.0858], ["Ga", 0.2481, 0.2529, 0.0846], ["Ga", 0.0082, 0.4947, 0.0874], ["Ga", 0.2517, 0.7471, 0.0866], ["Ga", 0.5, 0.0034, 0.0862], ["Ga", 0.7481, 0.2499, 0.088], ["Ga", 0.4943, 0.5099, 0.0863], ["Ga", 0.7476, 0.7477, 0.0891], ["As", 0.1279, 0.38, 0.0379], ["As", 0.3832, 0.1348, 0.0394], ["As", 0.125, 0.8695, 0.0397], ["As", 0.3546, 0.6132, 0.0422], ["As", 0.6309, 0.3829, 0.0451], ["As", 0.8739, 0.128, 0.0442], ["As", 0.6221, 0.8659, 0.0443], ["As", 0.8707, 0.6151, 0.0483], ["Ga", 0.9816, 0.2663, 0.9989], ["Ga", 0.2709, 0.9862, 0.0002], ["Ga", 0.9721, 0.7446, 0.0037], ["Ga", 0.2516, 0.4481, 0.9767], ["Ga", 0.4955, 0.2924, 0.9982], ["Ga", 0.7674, 0.9788, 0.0066], ["Ga", 0.4666, 0.7579, 0.0058], ["Ga", 0.7771, 0.4782, 0.0005], ["O", 0.3392, 0.3714, 0.7334], ["O", 0.8293, 0.4965, 0.4755], ["Al", 0.1553, 0.1827, 0.9353], ["O", 0.5819, 0.4444, 0.4804], ["La", 0.1092, 0.9257, 0.5395], ["Al", 0.9843, 0.5173, 0.6983], ["O", 0.3048, 0.2938, 0.4826], ["O", 0.8422, 0.8383, 0.8947], ["O", 0.4546, 0.8019, 0.6233], ["O", 0.7177, 0.4202, 0.5461], ["Al", 0.4041, 0.8037, 0.5105], ["La", 0.5426, 0.2983, 0.7192], ["Al", 0.1593, 0.6246, 0.5074], ["O", 0.6693, 0.7231, 0.6524], ["O", 0.723, 0.5563, 0.9541], ["La", 0.7899, 0.1976, 0.9247], ["O", 0.0747, 0.6445, 0.6999], ["La", 0.2424, 0.4946, 0.8434], ["La", 0.1236, 0.2855, 0.5267], ["Al", 0.9639, 0.9526, 0.6382], ["O", 0.3532, 0.8345, 0.8452], ["La", 0.8442, 0.0889, 0.7301], ["O", 0.4158, 0.5976, 0.8756], ["Al", 0.7628, 0.4052, 0.6669], ["Al", 0.4914, 0.4663, 0.6435], ["La", 0.2725, 0.5574, 0.7276], ["O", 0.0069, 0.1637, 0.954], ["La", 0.4935, 0.6941, 0.8168], ["O", 0.2175, 0.2053, 0.8056], ["O", 0.4175, 0.5951, 0.6665], ["O", 0.623, 0.4701, 0.6741], ["O", 0.8235, 0.8565, 0.7269], ["La", 0.7076, 0.7705, 0.9381], ["Al", 0.0548, 0.7477, 0.6607], ["O", 0.5235, 0.9053, 0.5324], ["O", 0.4008, 0.8857, 0.4601], ["O", 0.7722, 0.3202, 0.7129], ["O", 0.6984, 0.0158, 0.9565], ["Al", 0.7287, 0.3916, 0.4932], ["O", 0.1196, 0.5058, 0.7831], ["O", 0.8827, 0.0675, 0.6609], ["O", 0.8729, 0.8663, 0.9826], ["O", 0.7662, 0.2472, 0.4821], ["La", 0.0365, 0.0981, 0.8204], ["O", 0.8863, 0.5516, 0.8252], ["O", 0.0909, 0.9005, 0.6696], ["La", 0.6731, 0.0941, 0.626], ["La", 0.3281, 0.1916, 0.6171], ["Al", 0.4507, 0.9523, 0.8475], ["O", 0.1181, 0.6699, 0.6202], ["O", 0.8705, 0.3665, 0.9717], ["O", 0.7731, 0.3025, 0.627], ["O", 0.3508, 0.594, 0.7896], ["La", 0.4087, 0.1156, 0.513], ["Al", 0.4565, 0.9036, 0.5824], ["O", 0.1578, 0.1585, 0.8819], ["La", 0.8724, 0.5112, 0.9008], ["O", 0.2369, 0.5899, 0.9484], ["La", 0.73, 0.679, 0.7206], ["O", 0.3915, 0.8875, 0.9784], ["O", 0.4018, 0.0938, 0.8624], ["O", 0.2582, 0.732, 0.4864], ["Al", 0.7908, 0.3077, 0.5723], ["O", 0.4527, 0.3184, 0.6537], ["O", 0.2311, 0.0528, 0.951], ["O", 0.6112, 0.1007, 0.7029], ["O", 0.3039, 0.9959, 0.7173], ["O", 0.473, 0.0437, 0.6027], ["La", 0.313, 0.6561, 0.5945], ["O", 0.645, 0.1186, 0.8803], ["O", 0.4143, 0.422, 0.9777], ["O", 0.2327, 0.5302, 0.5428], ["O", 0.0681, 0.3893, 0.6932], ["O", 0.7543, 0.8125, 0.4841], ["O", 0.7447, 0.1604, 0.564], ["O", 0.6179, 0.6531, 0.4457], ["O", 0.6607, 0.5647, 0.7873], ["O", 0.6012, 0.0834, 0.4599], ["Al", 0.8838, 0.8381, 0.7762], ["O", 0.0621, 0.7125, 0.5364], ["O", 0.002, 0.7481, 0.7856], ["La", 0.7543, 0.9989, 0.518], ["O", 0.9025, 0.072, 0.8786], ["O", 0.8756, 0.5124, 0.6597], ["O", 0.4319, 0.2568, 0.5568], ["O", 0.7435, 0.3574, 0.879], ["O", 0.5266, 0.7643, 0.7163], ["O", 0.2286, 0.1033, 0.5417], ["O", 0.7325, 0.9188, 0.5953], ["Al", 0.1597, 0.015, 0.6995], ["La", 0.5614, 0.273, 0.8495], ["La", 0.7383, 0.9566, 0.849], ["O", 0.9447, 0.3415, 0.5685], ["La", 0.3445, 0.7706, 0.9136], ["O", 0.9546, 0.9934, 0.4938], ["O", 0.5414, 0.9414, 0.8044], ["O", 0.5376, 0.8971, 0.8913], ["La", 0.9689, 0.5783, 0.5783], ["O", 0.0741, 0.5487, 0.8853], ["O", 0.5668, 0.253, 0.948], ["Al", 0.2849, 0.1967, 0.8537], ["O", 0.46, 0.5056, 0.5935], ["O", 0.1395, 0.7917, 0.9137], ["O", 0.9006, 0.5434, 0.7438], ["O", 0.6918, 0.6331, 0.874], ["La", 0.4881, 0.9601, 0.7337], ["O", 0.0809, 0.5167, 0.4812], ["O", 0.9759, 0.6553, 0.9554], ["La", 0.1623, 0.2629, 0.7399], ["La", 0.4217, 0.438, 0.5275], ["Al", 0.9936, 0.5966, 0.7858], ["La", 0.5324, 0.5036, 0.9261], ["La", 0.0119, 0.2524, 0.6345], ["O", 0.1682, 0.2986, 0.595], ["O", 0.0614, 0.0649, 0.7384], ["O", 0.0171, 0.0064, 0.5925], ["La", 0.6682, 0.6492, 0.5188], ["O", 0.9129, 0.7997, 0.6396], ["O", 0.6269, 0.2686, 0.7856], ["O", 0.7598, 0.7736, 0.8025], ["O", 0.3611, 0.3314, 0.861], ["O", 0.4646, 0.6667, 0.5259], ["Al", 0.7691, 0.7799, 0.6154], ["O", 0.1155, 0.1544, 0.4602], ["O", 0.7961, 0.6776, 0.5762], ["La", 0.8048, 0.3798, 0.7824], ["O", 0.9426, 0.2343, 0.7819], ["O", 0.2033, 0.3212, 0.947], ["O", 0.513, 0.6915, 0.9548], ["O", 0.3206, 0.8523, 0.5567], ["Al", 0.753, 0.6335, 0.8244], ["La", 0.502, 0.0597, 0.9358], ["Al", 0.1057, 0.6435, 0.9264], ["O", 0.8762, 0.9837, 0.7948], ["La", 0.9976, 0.9364, 0.9246], ["Al", 0.5155, 0.7221, 0.6636], ["O", 0.1662, 0.1479, 0.6693]]}, "definitions": "The barrier for holes is the channel's valence edge less the insulator's, and that for electrons is the insulator's conduction edge less the channel's. By our own rule, the glass's valence edge passes over one filled level for every 20 anions, which in oxides usually puts it 0.2 to 0.7 eV under the highest, and with nitrogen can put it further. Its conduction edge passes over up to as many empty levels that are spread over fewer than ten atoms.", "run_times": ["r²SCAN and HSE06 on the channel's crystal in our DFT code (8 atoms): 46 s on 16 vCPUs (Intel Xeon).", "melt, quench and vibrations of the glass with PET-MAD, 6 runs (100 atoms): 806 to 864 s each on 4 vCPUs (Intel Xeon).", "r²SCAN relaxation of the glass in our DFT code, 6 runs (100 atoms): 93 to 363 s each on 16 vCPUs (AMD EPYC, Intel Xeon).", "levels of the glass in our DFT code, once with HSE06 and twice with dielectric-dependent PBE0, 6 runs (100 atoms): 216 to 385 s each on 16 vCPUs (AMD EPYC).", "melt and quench of the insulator on the channel with PET-MAD, 10 runs (225 atoms): 512 to 1,559 s each on 16 vCPUs (AMD EPYC, Intel Xeon).", "r²SCAN relaxation of the stack in our DFT code, 10 runs (225 atoms): 307 to 963 s each on 16 vCPUs (AMD EPYC, Intel Xeon)."]}